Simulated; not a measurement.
{"formula": "Ca2Au3Ga", "space_group": "Fmmm", "property": "electric field gradients and quadrupole couplings", "method": {"name": "r²SCAN", "program": "dft", "known_error": "These runs use's own PAW data, which differ from the ground state's."}, "notes": ["The gradients are for atoms at rest. Vzz is the tensor's principal value of largest size. A coupling is the size of eQVzz/h, for the isotope's tabulated quadrupole moment Q (Stone, IAEA, INDC(NDS)-0833, 2021). A site's number counts its element's sites in the structure's order.", "Spin–orbit coupling is left out, which can move the gradients at and beside Au. In our tests it moved some heavy elements' by next to nothing, and Bi's in Bi₂Se₃ by over half."], "caution": "Some of these results are doubtful; see the notes after them.", "structure": {"cell": {"a": 7.228, "b": 9.239, "c": 15.889}, "sites": [["Ca", "8f", 0.25, 0.25, 0.25], ["Ca", "8g", 0.2416, 0, 0], ["Au", "8i", 0, 0, 0.1731], ["Au", "16m", 0, 0.2383, 0.4131], ["Ga", "8i", 0, 0, 0.3331]], "relaxed_in": "r²SCAN", "starting_structure": "a calculated one from the Alexandria database"}, "values": {"sites": {"Ca1": {"Vzz_1e21_V_per_m2": -0.48, "asymmetry": 0.1, "isotope": "43Ca", "quadrupole_coupling_size_MHz": 0.477, "highest_NQR_line_MHz": 0.102}, "Ca2": {"Vzz_1e21_V_per_m2": -0.55, "asymmetry": 0.18, "isotope": "43Ca", "quadrupole_coupling_size_MHz": 0.546, "highest_NQR_line_MHz": 0.117}, "Au1": {"Vzz_1e21_V_per_m2": 28.2, "asymmetry": 0.56, "Vzz_axis": "along a", "isotope": "197Au", "quadrupole_coupling_size_MHz": 373, "highest_NQR_line_MHz": 196}, "Au2": {"Vzz_1e21_V_per_m2": 32.9, "asymmetry": 0.5, "Vzz_axis": "along a", "isotope": "197Au", "quadrupole_coupling_size_MHz": 435, "highest_NQR_line_MHz": 227}, "Ga": {"Vzz_1e21_V_per_m2": 15.2, "asymmetry": 0.03, "isotope": "69Ga", "quadrupole_coupling_size_MHz": 62.9, "highest_NQR_line_MHz": 31.4}}}, "ground_state": {"method": "r²SCAN", "program": "dft", "energy_above_hull_meV_per_atom": 26, "magnetic_order": "none"}, "notes_on_the_results": {"notes": ["By Löwdin's projections in the DFT code, Au1's d orbitals hold 9.67 electrons, and dxy + dx²−y² − (dxz + dyz)/2 − dz² is −0.03, with z along the axis of Vzz; Au2's d orbitals hold 9.69 electrons, and dxy + dx²−y² − (dxz + dyz)/2 − dz² is −0.05, with z along the axis of Vzz. These counts move charge from anions to cations, so they compare only between sites with like neighbours, and to about 0.03 electron. A positive imbalance makes Vzz more positive, but uneven p orbitals, which aren't counted, often outweigh it.", "The gradient at Au1 and Au2 is less sure than the known error says. Those of linear gold(I) were 11 to 38% too small, and those of square-planar gold(III) up to 1.9 mm/s off, most of all where the measured one is near zero.", "At Ca1, Ca2 and Ga, a coarser mesh of k-points may change the gradient by up to a quarter, or by 0.04 × 10²¹ V/m² where it is small.", "The remaining notes are on the crystal's structure and ground state.", "Another structure of this formula, one built by analogy with a form of Ca₂Au₃Zn, in space group Cm, lies 24 meV per atom below the crystal."]}, "run_times": {"this_property": ["r²SCAN single point with electric field gradients (12 atoms, 720 k-points): 2.9 min on 4 vCPUs (Intel Xeon).", "r²SCAN single point with electric field gradients on a coarser k-mesh as a check (12 atoms, 320 k-points): 88 s on 4 vCPUs (Intel Xeon).", "r²SCAN single point (12 atoms, 320 k-points): 74 s on 4 vCPUs (Intel Xeon).", "Together these used 22 vCPU-minutes."]}}